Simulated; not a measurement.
{"material": "amorphous Ni₆₃B₃₇", "nominal_atomic_percent": {"B": 37.0, "Ni": 63.0}, "how_its_cells_were_made": "The learned potential PET-MAD-S 1.6 cooled 6 melts of about 100 atoms (starting temperature 2200 to 2500 K) at 61 to 68 K/ps, with its pressure corrected to DFT's, to 45% of their starting temperature, and then to 300 K in a few ps. VASP, in r²SCAN at one k-point, without spin, then relaxed each glass's atoms and volume at 0 K. So fast a quench leaves more disorder than a real glass has, and the composition may really crystallise or unmix.", "cell": "Number 4 of 6. One cell's values scatter about the glass's.", "atoms_in_the_cell": {"B": 38, "Ni": 64}, "structure": {"method": "A learned potential's quench, relaxed in r²SCAN by VASP.", "cubic_cell_side_angstrom": 9.652, "positions_angstrom": {"B": [[2.93, 0.48, 3.43], [7.69, 7.72, 3.0], [0.8, 1.63, 1.47], [3.78, 2.56, 7.83], [1.65, 5.03, 2.54], [3.52, 7.48, 2.03], [4.09, 8.19, 7.64], [1.68, 6.95, 8.82], [6.05, 5.26, 8.28], [4.94, 5.04, 6.97], [9.34, 6.05, 7.31], [2.22, 3.87, 8.2], [3.43, 8.39, 3.73], [9.04, 5.95, 5.49], [5.06, 7.67, 1.26], [0.92, 3.18, 5.04], [6.19, 2.61, 1.59], [0.56, 3.17, 8.21], [5.81, 7.25, 5.25], [6.36, 0.91, 5.14], [3.23, 0.39, 0.26], [7.77, 9.38, 6.28], [5.38, 1.34, 7.93], [2.65, 5.57, 9.35], [7.75, 2.98, 0.67], [0.81, 1.33, 5.15], [5.77, 0.89, 1.32], [1.36, 0.49, 8.0], [8.71, 9.18, 0.05], [7.6, 3.31, 6.41], [0.81, 6.75, 2.95], [4.44, 3.73, 1.47], [4.5, 3.36, 4.61], [8.41, 9.43, 3.09], [8.37, 4.74, 0.49], [2.7, 5.8, 5.49], [7.67, 4.8, 3.14], [7.86, 7.59, 0.11]], "Ni": [[4.23, 9.41, 1.95], [3.44, 3.98, 6.29], [2.77, 6.52, 3.61], [3.36, 7.87, 9.6], [4.1, 4.36, 8.83], [4.79, 5.45, 4.98], [6.84, 1.52, 9.41], [1.84, 8.51, 2.54], [9.39, 7.89, 4.17], [2.01, 2.05, 9.18], [0.14, 9.54, 6.51], [2.66, 2.18, 4.43], [1.02, 5.2, 4.4], [4.23, 5.77, 1.25], [6.74, 1.0, 3.05], [5.22, 7.35, 3.28], [3.79, 7.64, 5.61], [5.82, 3.32, 7.59], [3.5, 0.53, 7.9], [0.9, 3.16, 2.99], [4.66, 0.09, 4.38], [6.27, 4.36, 0.41], [9.2, 7.97, 1.69], [4.59, 1.84, 5.98], [8.42, 1.0, 4.78], [3.13, 6.17, 7.47], [9.35, 5.17, 2.15], [1.07, 6.96, 6.05], [0.62, 0.69, 3.25], [4.48, 2.12, 0.19], [2.63, 1.57, 1.83], [1.99, 2.02, 6.75], [7.21, 6.27, 1.72], [7.16, 1.47, 6.94], [6.82, 8.76, 1.46], [5.8, 4.38, 2.91], [5.95, 7.03, 9.4], [1.2, 9.5, 0.32], [6.48, 2.87, 4.8], [8.07, 7.43, 6.44], [1.02, 4.53, 6.65], [6.93, 8.71, 4.56], [5.55, 6.91, 7.15], [4.67, 2.18, 2.93], [1.76, 6.54, 1.19], [9.56, 7.72, 8.56], [9.35, 2.44, 6.49], [2.08, 8.39, 7.54], [2.13, 9.39, 5.1], [0.56, 5.2, 8.96], [7.38, 8.94, 8.27], [9.22, 1.19, 8.62], [7.36, 6.28, 4.31], [2.38, 4.03, 0.97], [3.36, 4.22, 3.21], [8.18, 3.56, 8.37], [5.57, 9.28, 6.64], [0.03, 3.15, 0.58], [8.03, 3.0, 2.64], [8.64, 0.95, 1.39], [8.64, 4.09, 4.81], [7.88, 5.96, 8.68], [7.07, 5.15, 6.44], [5.19, 9.38, 9.3]]}}, "density": {"method": "The volume that VASP's r²SCAN gave after the learned potential's quench.", "known_error": "Against 31 measured amorphous metals it was 3% high on average, and its root-mean-square error in a change was 9%.", "g_per_cm3": 7.7}, "resistivity": {"method": "Calculated by the Kubo–Greenwood formula, in r²SCAN without spin, by our plane-wave PAW DFT code, at 500 eV on a shifted 3×3×3 mesh. The formula's delta function is broadened to a half-width of 0.1 eV at 1/e of its height. The conductivity is averaged over the axes. The structure is VASP's relaxed one, with no thermal motion, so the temperature enters only by the Fermi function. Spin–orbit coupling, localisation beyond the cell, and a real sample's impurities, voids and surfaces are left out.", "known_error": "It narrowly missed our bar on 93 measured amorphous metals with under 40% of Mn, Fe and Co. It was about 10% low on average, and the root-mean-square error of the logarithm was 26% (32% among films), against 53% for one constant. By a split made afterwards, the 71 that are based on transition metals give 21% against 28%, with 83% of clearly different pairs in the right order, where our bar is 85%. All ten that measure over 300 µΩ cm came out at 0.4 to 0.7 of that. Only one of the 93 held nitrogen, and none was a boride or phosphide of an early transition metal.", "at_300_k_microohm_cm": 142.0, "at_other_broadenings_microohm_cm": {"0.05 eV": 158.0, "0.2 eV": 143.0, "0.4 eV": 150.0}, "notes_on_the_results": {"cautions": ["Among the checked alloys that were calculated at 100 to 200 µΩ cm, one constant did as well as this method (22%), so a small difference from another such alloy may not be real."]}}, "density_of_states": {"method": "Our sums over the same levels, in r²SCAN without spin, by our plane-wave PAW DFT code, each broadened by exp(−x²/s²) with s = 0.15 eV, and counting both spins.", "known_error": "It wasn't checked against measurements. A measured Sommerfeld coefficient is larger than the bare one, by the electrons' coupling to vibrations and spins.", "at_the_fermi_level_per_ev_and_atom": 0.45}, "run_times": ["r²SCAN ground state and Kubo–Greenwood sums in our DFT code (102 atoms): 126 s on 16 vCPUs (AMD EPYC)."]}